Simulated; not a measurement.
{"formula": "LaV0.5Cr0.5O3", "space_group": "P2_1/c", "property": "random alloy", "of": {"alloy": "LaV1-xCrxO3", "x": 0.5}, "method": {"name": "r²SCAN+U (U = 1 eV on Cr and 1 eV on V) on a special quasirandom cell of 80 atoms, at 0 K and without the entropy of mixing; the gap is HSE06's without spin–orbit coupling, from that cell's highest filled level to its lowest empty one", "program": "The DFT code, and icet 4.0 for the arrangement", "known_error": "In our tests on 44 magnetic insulators of 3d metals, HSE06 missed the measured gap, mostly an edge of absorption, by 0.7 eV on average, and was usually too wide."}, "notes": ["The gap is that of one small arrangement, whose outermost levels may lie on a few atoms, so it can differ in a larger cell.", "r²SCAN+U can choose the wrong magnetic order for an end member, or give one to a crystal that really has none.", "The distances are means over each shared site's 6 nearest atoms.", "V is spread evenly over 2 kinds of site, though real atoms may prefer one.", "The formation energy is relative to double hcp La, Cr's fitted energy, V's fitted energy and O₂'s fitted energy."], "structure": {"cell": {"a": 5.529, "b": 5.527, "c": 9.597, "beta": 125.2}, "sites": [["La", "4e", 0.2452, 0.0298, 0.7505], [{"V": 0.5, "Cr": 0.5}, "2a", 0, 0, 0], [{"V": 0.5, "Cr": 0.5}, "2d", 0.5, 0, 0.5], ["O", "4e", 0.1808, 0.2173, 0.4629], ["O", "4e", 0.2405, 0.7153, 0.4612], ["O", "4e", 0.3239, 0.0117, 0.2525]], "relaxed_in": "r²SCAN+U", "starting_structure": "one between the relaxed LaVO3 and LaCrO3, both begun in the structure of LaVO3, which is a measured one from the Crystallography Open Database"}, "values": {"band_gap_eV": 2.75, "mixing_energy_meV_per_atom": 2.2, "interaction_parameter_eV_per_shared_site": 0.043, "formation_energy_eV_per_atom": -3.231, "net_spin_moment_μB_per_atom": 0.0, "mean_sizes_of_spin_moments_in_atomic_spheres_μB": {"Cr": 2.36, "V": 1.45}, "density_g_per_cm3": 6.61, "volume_Å3_per_atom": 11.98, "volume_above_vegards_law_percent": 0.1, "mean_nearest_neighbour_distances_Å": {"V–O": 2.0, "Cr–O": 1.99}}, "ground_state": {"method": "r²SCAN+U", "program": "dft", "energy_above_hull_meV_per_atom": 2}, "notes_on_the_results": {"notes": ["The cell's spins were started in the antiferromagnetic order that was found for LaCrO3, with its ions' orbitals filled as in the end members. No other start was tried, so a lower state may exist, and a real alloy's spins may be disordered. The mixing energy is taken from each end member's own lowest state, which for LaVO3 is antiferromagnetic.", "The structure is the supercell's average, in LaVO3's symmetry, and the atoms lie up to 0.05 Å from its sites. A learned potential took the relaxation's first steps, and DFT finished it."]}, "run_times": {"this_property": ["r²SCAN+U single point, 10 runs (20 atoms): from 9 s (36 k-points, light settings) to 75 s (36 k-points, spin-polarised) on 4 vCPUs, summing to 5.2 min.", "r²SCAN+U single point, 17 runs (spin-polarised, light settings): from 11 s (20 atoms, 36 k-points) to 28 s (40 atoms, 16 k-points) on 16 vCPUs, summing to 5.8 min.", "r²SCAN+U search for the lowest filling of the orbitals, 3 runs (20 atoms, spin-polarised, light settings): from 95 s (12 k-points) to 5.2 min (18 k-points) on 4 vCPUs, summing to 8.9 min.", "r²SCAN+U relaxation, 4 runs (20 atoms, 36 k-points, spin-polarised): from 51 s (5 steps) to 4.1 min (14 steps) on 4 vCPUs (Intel Xeon), summing to 7.8 min.", "r²SCAN+U relaxation, 2 runs (20 atoms, 150 k-points, spin-polarised, 2 steps): 4 to 8 s each on one H100 GPU.", "r²SCAN+U single point with band energies (20 atoms, 150 k-points, bands at 144 k-points, spin-polarised): 49 s on 16 vCPUs (Intel Xeon).", "r²SCAN+U single point with band energies, 2 runs (20 atoms, 150 k-points, spin-polarised): 47 s (bands at 30 k-points) and 94 s (bands at 52 k-points) on 4 vCPUs.", "The learned potential PET-OMat, first guess at the structure, which DFT may not use (20 atoms): 8 s on 4 vCPUs (AMD EPYC).", "r²SCAN+U single point, 16 runs: from 17 s (20 atoms, 36 k-points, spin-polarised, light settings) to 57 s (40 atoms, 16 k-points, spin-polarised, light settings) on 4 vCPUs (Intel Xeon), summing to 9.2 min.", "r²SCAN+U single point, 8 runs (spin-polarised): from 7 s (20 atoms, 36 k-points, light settings) to 12 min (80 atoms, 48 k-points) on 16 vCPUs (Intel Xeon), summing to 14 min.", "r²SCAN+U relaxation, 4 runs (spin-polarised): from 14 s (20 atoms, 36 k-points, 5 steps) to 7.2 min (80 atoms, 12 k-points, 5 steps) on 16 vCPUs (Intel Xeon), summing to 8.1 min.", "r²SCAN+U single point with band energies, 5 runs (spin-polarised): from 11 s (20 atoms, 150 k-points, bands at 27 k-points) to 25 min (80 atoms, 48 k-points, bands at 23 k-points) on 16 vCPUs, summing to 49 min.", "The learned potential PET-OMat, relaxations of the shaken end members, with the choice of their supercell (80 atoms): 43 s on 4 vCPUs (AMD EPYC).", "icet and the learned potential PET-OMat, search for a special quasirandom structure, and its relaxation to start DFT from (80 atoms): 34 s on 4 vCPUs (AMD EPYC).", "r²SCAN+U relaxation, unconverged (80 atoms, 12 k-points, spin-polarised, 6 steps): 13 min on 16 vCPUs (Intel Xeon).", "HSE06 single point with band energies (80 atoms, 8 k-points, bands at 1 k-point, spin-polarised): 17 min on 32 vCPUs (Intel Xeon).", "Together these used 36 vCPU-hours and 13 s of an H100.", "Its runs, timed or not, include those on its pure end members."]}}